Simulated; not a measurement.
{"formula": "Ca3Pd2Ag", "space_group": "P4/mmm", "property": "surface energy and work function", "of": {"face": "(1 0 3)", "termination": "Ca3Pd2Ag, with Ca3Pd2Ag at 2.52 Å beneath it as cut"}, "method": {"name": "r²SCAN on a slab", "program": "dft", "known_error": "In our r²SCAN tests, work functions were 0.2 eV too low on average and up to 0.7 (37 faces of 16 crystals), and five elements' mean surface energies within 21% of measurement; compounds' are untested."}, "notes": ["The surface stress is rough: in our test on one face of a metal, it went from 0.8 to 1.9 N/m with the mesh and the thickness.", "The slab is bare and stoichiometric. A learned potential (PET-OMat) chose its cut and starting positions, from which r²SCAN relaxed it. A reconstruction may have been missed, and no other thickness was tried."], "structure": {"cell": {"a": 3.56, "c": 10.734}, "sites": [["Ca", "1a", 0, 0, 0], ["Ca", "2g", 0, 0, 0.3183], ["Pd", "2h", 0.5, 0.5, 0.1606], ["Ag", "1d", 0.5, 0.5, 0.5]], "relaxed_in": "r²SCAN", "starting_structure": "a calculated one from the Alexandria database", "slab": {"atoms": 30, "thickness_A": 12.6, "surface_cell": {"a": 3.56, "b": 15.14, "gamma": 90.0}}}, "values": {"surface_energy_J_per_m2": 0.72, "work_function_eV": 2.84, "tensile_surface_stress_averaged_over_directions_N_per_m": 0.7, "outer_atoms_move_out_from_slab_middle_A": {"Ca": {"least": 0.02, "greatest": 0.17}, "Pd": -0.38, "Ag": -0.04}}, "ground_state": {"method": "r²SCAN", "program": "dft", "energy_above_hull_meV_per_atom": 20, "magnetic_order": "none"}, "notes_on_the_results": {"notes": ["The cut breaks 14.8 Ca–Pd (3.03 to 3.05 Å), 9.3 Ca–Ca (3.42 to 3.56 Å), 7.4 Ca–Ag (3.18 Å), 5.6 Pd–Pd (3.45 to 3.56 Å), 3.7 Pd–Ag (3.64 Å) and 1.9 Ag–Ag (3.56 Å) bonds per nm², for the two new faces together."]}, "run_times": {"this_property": ["The learned potential PET-OMat, first guess at the structure, which DFT may not use (6 atoms): 10 s on 4 vCPUs (AMD EPYC).", "The learned potential PET-OMat, screening and relaxations of candidate slabs, 3 runs (at most 112 atoms): from 15 s (1 face) to 7.0 min (14 faces) on 16 vCPUs (AMD EPYC), summing to 8.2 min.", "r²SCAN relaxation in a fixed cell, 3 runs (cell with vacuum): from 13 s (12 atoms, 66 k-points, 5 steps) to 1.8 min (48 atoms, 24 k-points, 4 steps) on 16 vCPUs, summing to 3.0 min.", "r²SCAN relaxation in a fixed cell (6 atoms, 121 k-points, cell with vacuum, 5 steps): 33 s on 4 vCPUs (Intel Xeon).", "r²SCAN single point, 5 runs: from 9 s (12 atoms, 128 k-points, cell with vacuum) to 1.8 min (30 atoms, 64 k-points, cell with vacuum) on 16 vCPUs, summing to 4.3 min.", "r²SCAN single point, 3 runs (6 atoms): from 38 s (256 k-points, cell with vacuum) to 97 s (1,664 k-points) on 4 vCPUs (Intel Xeon), summing to 2.9 min.", "Together these used 4.4 vCPU-hours.", "These runs were for 4 cuts of its faces together."]}}